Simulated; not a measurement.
{"formula": "Pm6TcO12", "space_group": "R-3", "property": "band gap", "method": {"name": "HSE06, without phonons or spin–orbit coupling", "program": "our DFT code", "known_error": "In our one test on a magnet of a 4d or 5d metal HSE06's gap was about 2 eV wider than the measured one, and in 44 magnetic insulators of 3d metals it missed by 0.7 eV on average."}, "notes": ["Real 4f levels can lie within the gap, and absorb light below it.", "An atomic sphere holds only a third to three quarters of a 4d or 5d ion's spin.", "Coordinates of k are in the reciprocal axes of the conventional cell.", "The remaining notes are on the crystal's structure and ground state.", "Pm is calculated as trivalent, with its 4f electrons held in the core, so their moment and levels are left out. Its PAW file is pslibrary's, regenerated with an added f projector that was set by agreement with VASP.", "r²SCAN can choose the wrong magnetic order, or give one to a crystal that really has none."], "caution": "Some of these results are doubtful; see the notes after them.", "structure": {"cell": {"a": 10.046, "c": 9.638}, "sites": [["Pm", "18f", 0.0464, 0.2572, 0.6453], ["Tc", "3a", 0, 0, 0], ["O", "18f", 0.0368, 0.2259, 0.4031], ["O", "18f", 0.0407, 0.1801, 0.8925]], "relaxed_in": "r²SCAN", "starting_structure": "a calculated one from the Open Quantum Materials Database"}, "values": {"band_gap_eV": 1.63, "gap_type": "direct", "valence_top_at": "zone-boundary point k = (0.5, 0, 0.5)", "conduction_bottom_at": "zone-boundary point k = (0.5, 0, 0.5)", "least_direct_gap_eV": 1.63, "sizes_of_the_largest_moments_within_atomic_spheres_μB": {"Tc": 0.58}}, "ground_state": {"method": "r²SCAN", "program": "our DFT code", "energy_above_hull_meV_per_atom": 6, "band_gap_eV": 0.36, "magnetic_order_without_4f_moments": "ferromagnetic", "kind_of_order_is_decided_in_this_method": false}, "notes_on_the_results": {"notes": ["Both edges belong to the majority spin.", "HSE06 can hold up moments and open a false gap in a compound of a 4d or 5d metal that is really a metal, as many ruthenates and molybdates are.", "The remaining notes are on the crystal's structure and ground state.", "The magnetic order is undecided, since the lowest states are too close to rank with confidence."]}, "run_times": {"this_property": ["Our DFT code, HSE06 single point with band energies (19 atoms, 28 k-points, bands at 3 k-points, spin-polarised): 4.2 min on 16 vCPUs (Intel Xeon)."]}}